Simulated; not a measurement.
{"formula": "Mg14NiFeO16", "space_group": "Pmmm", "property": "band gap and magnetic moments under pressure", "method": {"name": "r²SCAN+U (U = 2.4 eV on Ni and 2.5 eV on Fe), from cells of slightly less and more volume with the shape and atoms relaxed, at 0 K", "program": "dft", "known_error": "In our tests of r²SCAN on nine mostly stiff crystals without moments, the gap's dE/d ln V was on average 1.0 eV from the measured one and its dE/dP 7 meV per GPa, though a soft crystal's error per GPa can be many times that, and those tests say nothing of a magnet's slopes."}, "notes": ["The remaining notes are on the crystal's structure and ground state.", "In our tests on oxides, the gap in r²SCAN with a U missed measured ones by 0.5 eV on average, and was about as often too wide as too narrow.", "r²SCAN+U can choose the wrong magnetic order, or give one to a crystal that really has none."], "caution": "Some of these results are doubtful; see the notes after them.", "structure": {"cell": {"a": 4.197, "b": 8.441, "c": 8.437}, "sites": [["Mg", "1a", 0, 0, 0], ["Mg", "1e", 0, 0.5, 0], ["Mg", "2o", 0.5, 0.2494, 0], ["Mg", "2p", 0.5, 0.2463, 0.5], ["Mg", "2s", 0.5, 0, 0.2509], ["Mg", "2t", 0.5, 0.5, 0.2477], ["Mg", "4u", 0, 0.2495, 0.2508], ["Ni", "1c", 0, 0, 0.5], ["Fe", "1g", 0, 0.5, 0.5], ["O", "1b", 0.5, 0, 0], ["O", "1d", 0.5, 0, 0.5], ["O", "1f", 0.5, 0.5, 0], ["O", "1h", 0.5, 0.5, 0.5], ["O", "2m", 0, 0.2491, 0], ["O", "2n", 0, 0.2452, 0.5], ["O", "2q", 0, 0, 0.2484], ["O", "2r", 0, 0.5, 0.2443], ["O", "4v", 0.5, 0.2502, 0.251]], "relaxed_in": "r²SCAN+U (U = 2.4 eV on Ni and 2.5 eV on Fe)", "starting_structure": "a calculated one from the Materials Project"}, "values": {"gap_slope_with_pressure_meV_per_GPa": 5.6, "gap_slope_with_log_volume_eV": -0.95, "least_direct_gap_slope_with_log_volume_eV": null, "log_moment_slope_with_log_volume": 0.07, "hydrostatic_bulk_modulus_GPa": 170}, "ground_state": {"method": "r²SCAN+U", "program": "dft", "energy_above_hull_meV_per_atom": 9, "band_gap_eV": 2.92, "magnetic_order": "antiferromagnetic"}, "notes_on_the_results": {"notes": ["With 2% less and more volume (steps of 0.02 in ln V), and the shape and atoms relaxed, in the same magnetic order, the pressure changes by +3.54 and −3.26 GPa, which is a bulk modulus of 170 GPa. Each 1% of volume changes a by 0.32%, b by 0.34% and c by 0.34%.", "The r²SCAN+U gap changes by +20 meV when squeezed and by −18 meV when stretched, so dE/d ln V is −0.95 eV and dE/dP is 5.6 meV per GPa.", "The least direct gap is given no slope, since the cell folds the bands of a smaller one.", "The integral of the spin density's size, which is 0.18 μB per atom, changes by −0.14% when squeezed and by +0.13% when stretched, so d ln m/d ln V is 0.07.", "A slope of under 1 eV in the volume is within the method's error, so even its sign is unsure.", "The remaining notes are on the crystal's structure and ground state.", "The lowest calculated mixture of competing phases rests on the fitted energy of Ni, with which that metal's compounds are usually off by 0.1 eV for each of its atoms, and seldom by over 0.3. Alloys and other metal-rich compounds of Ni are left out in r²SCAN+U, and one of them might lower the mixture."]}, "run_times": {"this_property": ["r²SCAN+U relaxation in a fixed cell, 6 runs (64 atoms, 90 k-points, spin-polarised): from 50 s (2 steps) to 1.9 min (3 steps) on 16 vCPUs (AMD EPYC), summing to 8.0 min.", "r²SCAN+U single point with band energies, 3 runs (64 atoms, 90 k-points, bands at 24 k-points, spin-polarised): 43 s to 2.8 min each on 16 vCPUs, summing to 4.5 min.", "Together these used 3.4 vCPU-hours."]}}